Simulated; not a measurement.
{"formula": "SrZr0.375Hf0.625O3", "space_group": "Pnma", "property": "random alloy", "of": {"alloy": "SrZr1-xHfxO3", "x": 0.625}, "method": {"name": "r²SCAN on a special quasirandom cell of 120 atoms, at 0 K and without the entropy of mixing; the gap is HSE06's without spin–orbit coupling, self-consistent on one k-point, plus what a dense mesh adds in the end members, and with degenerate band edges averaged", "program": "The DFT code, and icet 4.0 for the arrangement", "known_error": "In our tests on crystals other than halides to which it gave 4 to 6 eV, HSE06 missed 14 measured band gaps by 0.4 eV on average, nearly always too narrow, and 28 edges of absorption by as much, either way; in 15 alloys, mostly of tetrahedral semiconductors, its bowing was 0.2 eV off on average."}, "notes": ["The distances are means over each shared site's 6 nearest atoms.", "The formation energy is relative to fcc Sr (ferromagnetic in r²SCAN, unlike the real metal; the moments lower that metal by about 8 meV per Sr atom), hcp Hf, ω-Zr (lower in r²SCAN than its usual form) and O₂ molecules.", "Coordinates of k are in the reciprocal axes of the conventional cell."], "caution": "Some of these results are doubtful; see the notes after them.", "values": {"band_gap_eV": 5.59, "band_gap_with_spin_orbit_eV": 5.56, "gap_type": null, "valence_top_at": "near k = (0.5, 0.03, 0.5)", "conduction_bottom_at": "Γ", "least_direct_gap_eV": 5.63, "bowing_at_this_x_eV": 0.25, "end_members_gaps_in_this_structure_eV": {"SrZrO3": 5.31, "SrHfO3": 5.86}, "mixing_energy_meV_per_atom": 0.2, "interaction_parameter_eV_per_shared_site": 0.005, "formation_energy_eV_per_atom": -3.629, "density_g_per_cm3": 6.8, "volume_Å3_per_atom": 13.74, "volume_above_vegards_law_percent": 0.0, "mean_nearest_neighbour_distances_Å": {"Zr–O": 2.1, "Hf–O": 2.08}}, "structure": {"cell": {"a": 5.813, "b": 8.181, "c": 5.778}, "sites": [["Sr", "4c", 0.0279, 0.25, 0.4939], [{"Zr": 0.375, "Hf": 0.625}, "4a", 0, 0, 0], ["O", "4c", 0.4835, 0.25, 0.5713], ["O", "8d", 0.2165, 0.5375, 0.7164]], "relaxed_in": "r²SCAN", "starting_structure": "one between the relaxed SrZrO3 and SrHfO3, both begun in the structure of SrZrO3, which is a measured one from the Crystallography Open Database"}, "ground_state": {"method": "r²SCAN", "program": "dft", "energy_above_hull_meV_per_atom": 0}, "notes_on_the_results": {"notes": ["The direct and indirect gaps are too close to tell which is the smaller.", "The gap with spin–orbit coupling is HSE06's, less the 0.03 eV that the coupling takes from r²SCAN's gap in this cell.", "The structure is the supercell's average, in SrZrO3's symmetry, and the atoms lie up to 0.03 Å from its sites. A learned potential took the relaxation's first steps, and DFT finished it."]}, "run_times": {"this_property": ["r²SCAN single point, 2 runs (20 atoms): 14 s (150 k-points) and 18 s (36 k-points, spin-polarised) on 4 vCPUs.", "r²SCAN relaxation (20 atoms, 36 k-points, 4 steps): 3 s on one H100 GPU.", "r²SCAN single point with band energies, 6 runs: from 7 s (20 atoms, 6 k-points, bands at 3 k-points) to 3.1 min (120 atoms, 1 k-point, bands at 4 k-points) on 4 vCPUs, summing to 4.2 min.", "The learned potential PET-MAD, first guess at the structure, which DFT may not use (20 atoms): 17 s on 4 vCPUs (AMD EPYC).", "r²SCAN single point, 4 runs (20 atoms): from 23 s (48 k-points) to 35 s (150 k-points) on 4 vCPUs (Intel Xeon), summing to 1.9 min.", "r²SCAN relaxation (20 atoms, 36 k-points, 4 steps): 23 s on 4 vCPUs (Intel Xeon).", "r²SCAN relaxation (120 atoms, 2×2×2 k-mesh, 5 steps): 3.1 min on 16 vCPUs (Intel Xeon).", "r²SCAN single point with band energies (20 atoms, 36 k-points, bands at 72 k-points): 11 s on 16 vCPUs (Intel Xeon).", "r²SCAN single point with band energies (20 atoms, 36 k-points, bands at 15 k-points): 23 s on 4 vCPUs (Intel Xeon).", "The learned potential PET-MAD, relaxations of the shaken end members, with the choice of their supercell (120 atoms): 60 s on 4 vCPUs (AMD EPYC).", "HSE06 single point with band energies, 4 runs (20 atoms, bands at 3 k-points): from 18 s (24 k-points) to 72 s (6 k-points) on 16 vCPUs (Intel Xeon), summing to 3.2 min.", "icet and the learned potential PET-MAD, search for a special quasirandom structure, and its relaxation to start DFT from (120 atoms): 41 s on 4 vCPUs (AMD EPYC).", "r²SCAN+SOC single point with band energies, 2 runs (20 atoms, 6 k-points, bands at 3 k-points): 20 to 25 s each on 4 vCPUs (Intel Xeon).", "r²SCAN+SOC single point with band energies (120 atoms, 1 k-point, bands at 2 k-points): 3.5 min on 16 vCPUs (Intel Xeon).", "HSE06 single point with unfolded bands, 2 runs (120 atoms, 1 k-point): 50 min (bands at 2 k-points) and 59 min (bands at 1 k-point) on 16 vCPUs (Intel Xeon).", "Together these used 32 vCPU-hours and 3 s of an H100.", "Its runs, timed or not, include those on its pure end members."]}}